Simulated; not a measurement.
{"series": "Loss of Cl from SnClₙ(NH2)₄₋ₙ as a radical, in the gas", "what_changes": "the number of Cl ligands, n", "about": "These values are gathered from the members' own records, and the series may have further members that aren't given here. A pair of members is compared in the methods that have both. The methods disagree on it if two put it in opposite orders, each by more than any stated margin, and it's otherwise too close to tell if one is within that margin. Signs are counted likewise. A percentage is null where the mean size is within the margin. Agreement between methods doesn't show that they're right.", "quantities": [{"quantity": "the reaction's enthalpy at 298 K, in kJ/mol", "methods_and_checks": ["Single points, in Gaussian bases, on PBE0-D3(BJ) structures, with shared vibrational and spin–orbit terms. CCSD(T) is in a triple-zeta basis, with MP2's correction to quadruple zeta. A member may never have been made. The check that follows covers only the members that are marked as within it. On 36 measured main-group bond enthalpies (nearly all to H, halogens or alkyls, and none of them to Ga or In), ωB97M-V is off by a mean of 10 kJ/mol (3.1%), and passes the marks that were set beforehand."], "members": [{"member": "SnCl(NH2)3", "note": "It's within the check.", "ωB97M-V": 384.8, "PBE0-D3(BJ)": 376.1, "r²SCAN-D4": 368.7, "ωB97M(2)": 385.2, "CCSD(T)": 379.3}, {"member": "SnCl2(NH2)2", "note": "It's within the check.", "ωB97M-V": 372.0, "PBE0-D3(BJ)": 362.5, "r²SCAN-D4": 356.6, "ωB97M(2)": 374.0, "CCSD(T)": 367.7}, {"member": "SnCl3(NH2)", "note": "It's within the check.", "ωB97M-V": 353.5, "PBE0-D3(BJ)": 344.3, "r²SCAN-D4": 339.9, "ωB97M(2)": 356.2, "CCSD(T)": 350.1}, {"member": "SnCl4", "note": "It's within the check.", "ωB97M-V": 348.8, "PBE0-D3(BJ)": 341.0, "r²SCAN-D4": 339.5, "ωB97M(2)": 352.1, "CCSD(T)": 346.0}], "agreement": {"margin": 4.0, "all methods": {"on_each_member's_sign": {"agree": 4, "disagree": 0}, "on_each_pair's_order": {"agree": 5, "disagree": 0, "too_close_to_tell": 1}}, "PBE0-D3(BJ) against ωB97M-V": {"on_each_member's_sign": {"agree": 4, "disagree": 0}, "on_each_pair's_order": {"agree": 5, "disagree": 0, "too_close_to_tell": 1}, "mean_difference": -8.8, "mean_absolute_difference_as_percent_of_the_mean_size": 2.4, "mean_absolute_difference_in_changes_between_members_as_percent_of_their_mean_size": 4.4}, "r²SCAN-D4 against ωB97M-V": {"on_each_member's_sign": {"agree": 4, "disagree": 0}, "on_each_pair's_order": {"agree": 5, "disagree": 0, "too_close_to_tell": 1}, "mean_difference": -13.6, "mean_absolute_difference_as_percent_of_the_mean_size": 3.7, "mean_absolute_difference_in_changes_between_members_as_percent_of_their_mean_size": 17.5}, "ωB97M(2) against ωB97M-V": {"on_each_member's_sign": {"agree": 4, "disagree": 0}, "on_each_pair's_order": {"agree": 6, "disagree": 0}, "mean_difference": 2.1, "mean_absolute_difference_as_percent_of_the_mean_size": 0.6, "mean_absolute_difference_in_changes_between_members_as_percent_of_their_mean_size": 7.4}, "CCSD(T) against ωB97M-V": {"on_each_member's_sign": {"agree": 4, "disagree": 0}, "on_each_pair's_order": {"agree": 6, "disagree": 0}, "mean_difference": -4.0, "mean_absolute_difference_as_percent_of_the_mean_size": 1.1, "mean_absolute_difference_in_changes_between_members_as_percent_of_their_mean_size": 7.1}}}, {"quantity": "the length of the bond that breaks, in Å", "methods_and_checks": ["Relaxed in PBE0-D3(BJ), in the DFT code. On 33 measured gas-phase bond lengths, PBE0-D3(BJ) is off by a mean of 0.009 Å (0.5%), and passes the marks that were set beforehand."], "members": [{"member": "SnCl(NH2)3", "PBE0-D3(BJ)": 2.356}, {"member": "SnCl2(NH2)2", "PBE0-D3(BJ)": 2.324}, {"member": "SnCl3(NH2)", "PBE0-D3(BJ)": 2.312}, {"member": "SnCl4", "PBE0-D3(BJ)": 2.29}]}]}